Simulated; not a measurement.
{"series": "GaN with 16 X on cation sites, in a cell of 48 formula units, as a film at +1% strain", "what_changes": "the element X", "about": "These values are gathered from the members' own records, and the series may have further members that aren't given here. A pair of members is compared in the methods that have both. The methods disagree on it if two put it in opposite orders, each by more than any stated margin, and it's otherwise too close to tell if one is within that margin. Signs are counted likewise. A percentage is null where the mean size is within the margin. Agreement between methods doesn't show that they're right.", "quantities": [{"quantity": "the wurtzite phase's gap, in eV", "methods_and_checks": ["DFT, from structures that the learned potential PET-MAD proposed. Each semilocal functional has its own relaxations, and any other method is a single point on those of r²SCAN+rVV10. A film is a bulk cell, strained from its own composition's stress-free wurtzite phase. The gap counts a defect's level. The nearest checks against measurements follow. The HSE06 gap, against AlScN, AlBN, AlYN and ZnMgO films: 12% off on 13 values (mark 10%); the changes are 39% off; 7 of 8 go the right way. This missed our marks."], "members": [{"member": "Sc", "r²SCAN+rVV10": 2.78, "r²SCAN": 2.79, "PBEsol": 2.34, "LDA": 2.54, "HSE06": 3.58}, {"member": "Y", "r²SCAN+rVV10": 2.17, "r²SCAN": 2.18, "PBEsol": 1.76, "LDA": 1.92, "HSE06": 2.94}, {"member": "Gd", "r²SCAN+rVV10": 2.05, "r²SCAN": 2.05, "PBEsol": 1.64, "LDA": 1.79, "HSE06": 2.84}, {"member": "La", "r²SCAN+rVV10": 1.48, "r²SCAN": 1.49, "PBEsol": 1.1, "LDA": 1.18, "HSE06": 2.27}, {"member": "Lu", "r²SCAN+rVV10": 2.27, "r²SCAN": 2.28, "PBEsol": 1.85, "LDA": 2.05, "HSE06": 3.07}, {"member": "In", "r²SCAN+rVV10": 1.27, "r²SCAN": 1.27, "PBEsol": 0.88, "LDA": 1.06, "HSE06": 2.07}], "agreement": {"margin": 0.03, "all methods": {"on_each_member's_sign": {"agree": 6, "disagree": 0}, "on_each_pair's_order": {"agree": 15, "disagree": 0}}, "r²SCAN against r²SCAN+rVV10": {"on_each_member's_sign": {"agree": 6, "disagree": 0}, "on_each_pair's_order": {"agree": 15, "disagree": 0}, "mean_difference": 0.00667, "mean_absolute_difference_as_percent_of_the_mean_size": 0.3, "mean_absolute_difference_in_changes_between_members_as_percent_of_their_mean_size": 0.8}, "PBEsol against r²SCAN+rVV10": {"on_each_member's_sign": {"agree": 6, "disagree": 0}, "on_each_pair's_order": {"agree": 15, "disagree": 0}, "mean_difference": -0.408, "mean_absolute_difference_as_percent_of_the_mean_size": 20.4, "mean_absolute_difference_in_changes_between_members_as_percent_of_their_mean_size": 3.9}, "LDA against r²SCAN+rVV10": {"on_each_member's_sign": {"agree": 6, "disagree": 0}, "on_each_pair's_order": {"agree": 15, "disagree": 0}, "mean_difference": -0.247, "mean_absolute_difference_as_percent_of_the_mean_size": 12.3, "mean_absolute_difference_in_changes_between_members_as_percent_of_their_mean_size": 5.8}, "HSE06 against r²SCAN+rVV10": {"on_each_member's_sign": {"agree": 6, "disagree": 0}, "on_each_pair's_order": {"agree": 15, "disagree": 0}, "mean_difference": 0.792, "mean_absolute_difference_as_percent_of_the_mean_size": 39.5, "mean_absolute_difference_in_changes_between_members_as_percent_of_their_mean_size": 1.9}}}, {"quantity": "the barrier to uniform reversal by the layered hexagonal structure, in meV per formula unit", "methods_and_checks": ["DFT, from structures that the learned potential PET-MAD proposed. Each semilocal functional has its own relaxations, and any other method is a single point on those of r²SCAN+rVV10. A film is a bulk cell, strained from its own composition's stress-free wurtzite phase. A barrier is its top over the starting state, so it leaves out the larger climb from any lower structure on the way. Barriers have no measured values. The nearest checks against measurements follow, for r²SCAN+rVV10. The steepest slope of a uniform reversal's energy against its polarisation, in stress-free cells, against alloy films' coercive fields: 4.0 times as large on 9 values (mark 50%). This missed our marks. In clamped AlScN it's 6 times. Films switch by nuclei and moving walls. That slope's relative changes, against those of coercive fields: the changes are 39% off; 12 of 14 go the right way. This met our marks."], "members": [{"member": "Sc", "r²SCAN+rVV10": 265.6, "r²SCAN": 272.5, "PBEsol": 247.2, "LDA": 252.3, "HSE06": 276.2}, {"member": "Y", "r²SCAN+rVV10": 288.8, "r²SCAN": 288.0, "PBEsol": 267.3, "LDA": 280.0, "HSE06": 290.1}, {"member": "Gd", "r²SCAN+rVV10": 316.4, "r²SCAN": 311.0, "PBEsol": 293.8, "LDA": 309.6, "HSE06": 319.2}, {"member": "La", "r²SCAN+rVV10": 301.5, "r²SCAN": 281.7, "PBEsol": 284.3, "LDA": 305.4, "HSE06": 286.0}, {"member": "Lu", "r²SCAN+rVV10": 293.5, "r²SCAN": 296.8, "PBEsol": 275.5, "LDA": 286.3, "HSE06": 312.5}, {"member": "In", "r²SCAN+rVV10": 471.3, "r²SCAN": 465.8, "PBEsol": 452.6, "LDA": 475.4, "HSE06": 476.1}], "agreement": {"margin": 2.0, "all methods": {"on_each_member's_sign": {"agree": 6, "disagree": 0}, "on_each_pair's_order": {"agree": 13, "disagree": 2}}, "r²SCAN against r²SCAN+rVV10": {"on_each_member's_sign": {"agree": 6, "disagree": 0}, "on_each_pair's_order": {"agree": 13, "disagree": 2}, "mean_difference": -3.55, "mean_absolute_difference_as_percent_of_the_mean_size": 2.2, "mean_absolute_difference_in_changes_between_members_as_percent_of_their_mean_size": 14.7}, "PBEsol against r²SCAN+rVV10": {"on_each_member's_sign": {"agree": 6, "disagree": 0}, "on_each_pair's_order": {"agree": 15, "disagree": 0}, "mean_difference": -19.4, "mean_absolute_difference_as_percent_of_the_mean_size": 6.0, "mean_absolute_difference_in_changes_between_members_as_percent_of_their_mean_size": 3.4}, "LDA against r²SCAN+rVV10": {"on_each_member's_sign": {"agree": 6, "disagree": 0}, "on_each_pair's_order": {"agree": 15, "disagree": 0}, "mean_difference": -4.68, "mean_absolute_difference_as_percent_of_the_mean_size": 2.3, "mean_absolute_difference_in_changes_between_members_as_percent_of_their_mean_size": 11.2}, "HSE06 against r²SCAN+rVV10": {"on_each_member's_sign": {"agree": 6, "disagree": 0}, "on_each_pair's_order": {"agree": 13, "disagree": 2}, "mean_difference": 3.83, "mean_absolute_difference_as_percent_of_the_mean_size": 2.8, "mean_absolute_difference_in_changes_between_members_as_percent_of_their_mean_size": 18.1}}}, {"quantity": "the barrier on the lowest free path found, in meV per formula unit", "methods_and_checks": ["DFT, from structures that the learned potential PET-MAD proposed. Each semilocal functional has its own relaxations, and any other method is a single point on those of r²SCAN+rVV10. A film is a bulk cell, strained from its own composition's stress-free wurtzite phase. A barrier is its top over the starting state, so it leaves out the larger climb from any lower structure on the way. On a free path the rows of atoms needn't reverse in step, so its barrier depends on the cell's size. The main method is r²SCAN+rVV10. The other methods have only the saddle that is highest in the main one. Barriers have no measured values. The nearest checks against measurements follow, for r²SCAN+rVV10. The steepest slope of a uniform reversal's energy against its polarisation, in stress-free cells, against alloy films' coercive fields: 4.0 times as large on 9 values (mark 50%). This missed our marks. In clamped AlScN it's 6 times. Films switch by nuclei and moving walls. That slope's relative changes, against those of coercive fields: the changes are 39% off; 12 of 14 go the right way. This met our marks."], "members": [{"member": "Sc", "r²SCAN+rVV10": 79.9, "r²SCAN": 76.2, "PBEsol": 74.2, "LDA": 78.7, "HSE06": 74.9}, {"member": "Y", "r²SCAN+rVV10": 51.7, "r²SCAN": 48.9, "PBEsol": 48.9, "LDA": 52.0, "HSE06": 48.4}, {"member": "Gd", "r²SCAN+rVV10": 50.5, "r²SCAN": 45.8, "PBEsol": 48.0, "LDA": 52.1, "HSE06": 42.1}, {"member": "La", "note": "Its own record lists a doubt. In r²SCAN no saddle was found near the free path's top, so it has no value there. In PET-MAD the free path passes through a structure 33 meV per formula unit below both polar states. The barrier that is given counts from the start, and the climb out of that structure is larger.", "r²SCAN+rVV10": 25.5, "PBEsol": 23.0, "LDA": 24.5, "HSE06": 25.2}, {"member": "Lu", "r²SCAN+rVV10": 70.8, "r²SCAN": 66.1, "PBEsol": 66.7, "LDA": 71.8, "HSE06": 61.7}, {"member": "In", "r²SCAN+rVV10": 104.6, "r²SCAN": 97.7, "PBEsol": 97.2, "LDA": 104.7, "HSE06": 95.0}], "agreement": {"margin": 2.0, "all methods": {"on_each_member's_sign": {"agree": 6, "disagree": 0}, "on_each_pair's_order": {"agree": 14, "disagree": 0, "too_close_to_tell": 1}}, "PBEsol against r²SCAN+rVV10": {"on_each_member's_sign": {"agree": 6, "disagree": 0}, "on_each_pair's_order": {"agree": 14, "disagree": 0, "too_close_to_tell": 1}, "mean_difference": -4.17, "mean_absolute_difference_as_percent_of_the_mean_size": 6.5, "mean_absolute_difference_in_changes_between_members_as_percent_of_their_mean_size": 7.0}, "LDA against r²SCAN+rVV10": {"on_each_member's_sign": {"agree": 6, "disagree": 0}, "on_each_pair's_order": {"agree": 14, "disagree": 0, "too_close_to_tell": 1}, "mean_difference": 0.133, "mean_absolute_difference_as_percent_of_the_mean_size": 1.4, "mean_absolute_difference_in_changes_between_members_as_percent_of_their_mean_size": 4.0}, "HSE06 against r²SCAN+rVV10": {"on_each_member's_sign": {"agree": 6, "disagree": 0}, "on_each_pair's_order": {"agree": 14, "disagree": 0, "too_close_to_tell": 1}, "mean_difference": -5.95, "mean_absolute_difference_as_percent_of_the_mean_size": 9.3, "mean_absolute_difference_in_changes_between_members_as_percent_of_their_mean_size": 13.4}, "r²SCAN against r²SCAN+rVV10": {"on_each_member's_sign": {"agree": 5, "disagree": 0}, "on_each_pair's_order": {"agree": 9, "disagree": 0, "too_close_to_tell": 1}, "mean_difference": -4.56, "mean_absolute_difference_as_percent_of_the_mean_size": 6.4, "mean_absolute_difference_in_changes_between_members_as_percent_of_their_mean_size": 6.7}}}, {"quantity": "the polarisation that reverses by the layered hexagonal structure, in μC/cm²", "methods_and_checks": ["DFT, from structures that the learned potential PET-MAD proposed. Each semilocal functional has its own relaxations, and any other method is a single point on those of r²SCAN+rVV10. A film is a bulk cell, strained from its own composition's stress-free wurtzite phase. The nearest checks against measurements follow, for r²SCAN+rVV10. The polarisation, against the remanent one of AlScN, AlBN, AlYN, AlGdN, GaScN and ZnMgO films: 7% off on 15 values (mark 10%); the changes are 37% off; 6 of 6 go the right way. This met our marks."], "members": [{"member": "Sc", "r²SCAN+rVV10": 111.1, "r²SCAN": 111.5, "PBEsol": 111.4, "LDA": 112.9}, {"member": "Y", "r²SCAN+rVV10": 100.7, "r²SCAN": 100.8, "PBEsol": 100.6, "LDA": 102.1}, {"member": "Gd", "r²SCAN+rVV10": 102.6, "r²SCAN": 102.5, "PBEsol": 102.3, "LDA": 104.1}, {"member": "La", "r²SCAN+rVV10": 106.4, "r²SCAN": 105.3, "PBEsol": 105.6, "LDA": 108.5}, {"member": "Lu", "r²SCAN+rVV10": 106.1, "r²SCAN": 106.2, "PBEsol": 106.4, "LDA": 108.2}, {"member": "In", "r²SCAN+rVV10": 120.0, "r²SCAN": 119.4, "PBEsol": 120.0, "LDA": 122.4}], "agreement": {"margin": 0.3, "all methods": {"on_each_member's_sign": {"agree": 6, "disagree": 0}, "on_each_pair's_order": {"agree": 14, "disagree": 0, "too_close_to_tell": 1}}, "r²SCAN against r²SCAN+rVV10": {"on_each_member's_sign": {"agree": 6, "disagree": 0}, "on_each_pair's_order": {"agree": 14, "disagree": 0, "too_close_to_tell": 1}, "mean_difference": -0.2, "mean_absolute_difference_as_percent_of_the_mean_size": 0.4, "mean_absolute_difference_in_changes_between_members_as_percent_of_their_mean_size": 8.0}, "PBEsol against r²SCAN+rVV10": {"on_each_member's_sign": {"agree": 6, "disagree": 0}, "on_each_pair's_order": {"agree": 14, "disagree": 0, "too_close_to_tell": 1}, "mean_difference": -0.1, "mean_absolute_difference_as_percent_of_the_mean_size": 0.3, "mean_absolute_difference_in_changes_between_members_as_percent_of_their_mean_size": 6.1}, "LDA against r²SCAN+rVV10": {"on_each_member's_sign": {"agree": 6, "disagree": 0}, "on_each_pair's_order": {"agree": 14, "disagree": 0, "too_close_to_tell": 1}, "mean_difference": 1.88, "mean_absolute_difference_as_percent_of_the_mean_size": 1.7, "mean_absolute_difference_in_changes_between_members_as_percent_of_their_mean_size": 5.8}}}]}